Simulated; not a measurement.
{"formula": "GeSi15", "space_group": "P-1", "property": "surface energy and band edges", "of": {"face": "(2 1 -1)", "termination": "GeSi15, with GeSi15 at 0.79 Å beneath it as cut"}, "method": {"name": "r²SCAN on a slab, with HSE06 for the band edges that are marked so", "program": "dft", "known_error": "In our tests on ten faces, ionisation energies were on average 0.4 eV off in HSE06 and 0.8 in r²SCAN, and up to 1.1 and 1.7 too low (MgO), and seven faces' affinities 0.3 and 0.4 eV off on average, and up to 0.9 and 1.2; the surface energy is untested."}, "notes": ["The band edges given are the crystal's own.", "Broken Ge–Si and Si–Si bonds may be left dangling, and a face that rebonds can have a far lower energy and other band edges.", "The surface stress is rough: in our test on one face of a metal, it went from 0.8 to 1.9 N/m with the mesh and the thickness.", "The cut breaks 6.8 Si–Si (2.36 Å) and 1.0 Ge–Si (2.39 Å) bonds per nm², for the two new faces together.", "The slab is bare and stoichiometric. A learned potential (PET-OMat) chose its cut and starting positions, from which r²SCAN relaxed it, with its middle held. A reconstruction may have been missed."], "caution": "Some of these results are doubtful; see the notes after them.", "structure": {"cell": {"a": 8.628, "b": 9.451, "c": 9.451, "alpha": 70.53, "beta": 68.59, "gamma": 68.58}, "sites": [["Ge", "2i", 0.1288, 0.4033, 0.0324], ["Si", "2i", 0.1255, 0.1518, 0.0313], ["Si", "2i", 0.1255, 0.4058, 0.2857], ["Si", "2i", 0.1242, 0.657, 0.2814], ["Si", "2i", 0.1247, 0.9062, 0.5314], ["Si", "2i", 0.1262, 0.1561, 0.7804], ["Si", "2i", 0.1254, 0.6566, 0.5306], ["Si", "2i", 0.1254, 0.9069, 0.7806], ["Si", "2i", 0.3741, 0.7181, 0.094], ["Si", "2i", 0.3739, 0.9688, 0.3436], ["Si", "2i", 0.3753, 0.4688, 0.5934], ["Si", "2i", 0.3755, 0.7197, 0.8431], ["Si", "2i", 0.3754, 0.2176, 0.3454], ["Si", "2i", 0.3764, 0.2183, 0.5944], ["Si", "2i", 0.3756, 0.9673, 0.0938], ["Si", "2i", 0.3791, 0.47, 0.841]], "relaxed_in": "r²SCAN", "starting_structure": "a calculated one from the Open Quantum Materials Database", "slab": {"atoms": 192, "thickness_A": 18.9, "surface_cell": {"a": 13.91, "b": 15.43, "gamma": 106.1}}}, "values": {"surface_energy_J_per_m2": 1.63, "ionisation_energy_eV": 5.11, "electron_affinity_eV": 4.34, "ionisation_energy_hse06_eV": 5.3, "electron_affinity_hse06_eV": 4.17, "work_function_eV": 4.85, "gap_at_face_eV": 0.0, "tensile_surface_stress_averaged_over_directions_N_per_m": 0.4, "outer_atoms_move_out_from_slab_middle_A": {"Si": {"least": -0.55, "greatest": 0.4}, "Ge": 0.49}}, "ground_state": {"method": "r²SCAN", "program": "dft", "energy_above_hull_meV_per_atom": 2, "magnetic_order": "none"}, "notes_on_the_results": {"notes": ["The face has states of its own at the Fermi level. Moments or a larger reconstruction could open a gap and lower the energy.", "HSE06 was run on a mesh that is coarse for a slab with no gap, so its band edges are less sure.", "The remaining notes are on the crystal's structure and ground state.", "At its size, the gap in r²SCAN is typically 20 to 40% too narrow, by our tests, and can be under half the real one."]}, "run_times": {"this_property": ["The learned potential PET-OMat, first guess at the structure, which DFT may not use (32 atoms): 10 s on 4 vCPUs (AMD EPYC).", "The learned potential PET-OMat, screening and relaxations of candidate slabs, 4 runs: from 92 s (at most 128 atoms, 1 face) to 9.5 min (at most 128 atoms, 17 faces) on 16 vCPUs, summing to 15 min.", "r²SCAN relaxation in a fixed cell, 9 runs (cell with vacuum): from 2.0 min (128 atoms, 6 k-points, 9 steps) to 6.2 min (128 atoms, 8 k-points, 20 steps) on 16 vCPUs, summing to 29 min.", "r²SCAN single point, 12 runs: from 22 s (128 atoms, 2 k-points, cell with vacuum) to 4.2 min (192 atoms, 16 k-points, cell with vacuum) on 16 vCPUs (AMD EPYC), summing to 26 min.", "r²SCAN single point with band energies, 3 runs: from 10 s (32 atoms, 36 k-points, bands at 1 k-point) to 5.8 min (192 atoms, 16 k-points, bands at 14 k-points, cell with vacuum) on 16 vCPUs (AMD EPYC), summing to 12 min.", "HSE06 single point with band energies (32 atoms, 18 k-points, bands at 5 k-points): 31 s on 32 vCPUs (AMD EPYC).", "HSE06 single point, 3 runs (128 atoms, cell with vacuum): from 3.5 min (2 k-points) to 7.7 min (4 k-points) on 16 vCPUs (AMD EPYC), summing to 15 min.", "Together these used 26 vCPU-hours.", "These runs were for 3 cuts of its faces together."]}}